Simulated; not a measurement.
{"formula": "Sr2(CN2)Cl2", "space_group": "C2/m", "property": "dielectric response", "method": {"name": "r²SCAN perturbation theory, at 0 K", "program": "dft", "known_error": "In our tests against measurements, in r²SCAN, electronic permittivities of main-group and closed-shell compounds were typically 4% too high (65 crystals), and static ones under 20 were 4% off (85, mostly measured at room temperature)."}, "notes": ["The indices and the reflectance, at normal incidence, hold well below the gap and above the vibrations, and the polarisability is by Clausius and Mossotti's relation. A single permittivity is a mean over directions, and the single index and the reflectance follow from the mean electronic permittivity. The principal indices are listed lowest first, and the birefringence is their spread.", "Tensors have x along a and y in the plane of a and b, and a Born tensor is that of the atom at its site's listed position, with a row for each direction of the field.", "The listed frequencies are harmonic, at Γ and transverse, with each degenerate set given once. Stability away from Γ wasn't calculated.", "The remaining notes are on the crystal's structure and ground state.", "The gap in r²SCAN is typically 20 to 30% too narrow, by our tests."], "values": {"static_permittivity": 6.9, "electronic_permittivity": 2.95, "ionic_permittivity": 3.95, "refractive_index": 1.72, "principal_refractive_indices": [1.643, 1.66, 1.845], "birefringence": 0.202, "reflectance_below_the_gap": 0.07, "electronic_polarisability_Å3_per_formula_unit": 14.0, "static_permittivity_tensor": [[7.78, 0, -0.29], [0, 6.3, 0], [-0.29, 0, 6.63]], "electronic_permittivity_tensor": [[3.36, 0, -0.16], [0, 2.7, 0], [-0.16, 0, 2.8]], "born_charges_e": [{"site": "Sr", "mean": 2.45, "tensor": [[2.61, 0, 0.02], [0, 2.38, 0], [-0.04, 0, 2.37]]}, {"site": "C", "mean": 1.42, "tensor": [[4.08, 0, -1.36], [0, -0.15, 0], [-1.16, 0, 0.33]]}, {"site": "N", "mean": -1.98, "tensor": [[-3.34, 0, 0.63], [0, -1.24, 0], [0.61, 0, -1.35]]}, {"site": "Cl", "mean": -1.19, "tensor": [[-1.31, 0, 0.03], [0, -1.07, 0], [0.01, 0, -1.19]]}], "infrared_active_frequencies_cm-1": [134, 149, 168, 212, 233, 257, 677, 679, 2038], "permittivity_that_each_adds": [0.68, 1.0, 0.74, 0.7, 0.5, 0.21, 0.01, 0.01, 0.09], "other_optical_frequencies_cm-1": [91, 93, 142, 162, 170, 191, 271, 283, 1302], "highest_polar_longitudinal_frequency_cm-1": 2115}, "structure": {"cell": {"a": 9.655, "b": 4.267, "c": 7.275, "beta": 97.98}, "sites": [["Sr", "4i", 0.3179, 0, 0.2284], ["C", "2a", 0, 0, 0], ["N", "4i", 0.1151, 0, 0.946], ["Cl", "4i", 0.37, 0, 0.6488]], "relaxed_in": "r²SCAN", "starting_structure": "a measured one from the Crystallography Open Database"}, "ground_state": {"method": "r²SCAN", "program": "dft", "energy_above_hull_meV_per_atom": 0, "magnetic_order": "none"}, "notes_on_the_results": {"notes": ["Of the 3.95 that the ions add to the mean permittivity, 1.00 comes from the vibration at 149 cm⁻¹ (kinetic energy 69% Cl and 30% Sr), 0.74 from that at 168 cm⁻¹ (73% Cl and 25% Sr) and 0.70 from that at 212 cm⁻¹ (61% N, 24% C and 15% Sr). The lowest vibration that adds 0.1 or more is at 134 cm⁻¹ (75% Cl and 23% Sr), and adds 0.68. The polar vibrations' mean frequency, weighted by what each adds and taken over inverse squares, is 170 cm⁻¹.", "The lowest optical vibration's kinetic energy is 72% Sr and 24% Cl, and the highest one's 71% C and 29% N.", "The structure's symmetry forbids piezoelectricity."]}, "run_times": {"this_property": ["r²SCAN DFPT Γ-point phonons, permittivity and Born charges with their ground state (7 atoms, 72 k-points, further k-points of its own for the field's response): 8 s on 16 vCPUs (AMD EPYC)."]}}